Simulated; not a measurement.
{"site": "one of the stack's own Zn–O bonds", "place": "0.2 Å into the amorphous InGa₃Zn₂O₈ from interface 2, amorphous InGa₃Zn₂O₈ over amorphous HfO₂", "stack": "amorphous HfO₂ on amorphous InGa₃Zn₂O₈", "series": ["the step X–Y + H₂ → X–H + H–Y (X and Y are the bond's own atoms), at the bonds of one interface in a stack of amorphous HfO₂ on amorphous InGa₃Zn₂O₈, at interface 2, amorphous InGa₃Zn₂O₈ over amorphous HfO₂"], "model": "The clean cell has 260 atoms and is 11.0 × 11.0 Å in the plane. It repeats 14 Å of amorphous InGa₃Zn₂O₈ and 12 Å of amorphous HfO₂, with no vacuum. The periodic stack has 14 Å of amorphous InGa₃Zn₂O₈ and 12 Å of amorphous HfO₂, with two abrupt interfaces and no hydrogen. Both glasses were melted and quenched together, with walls to keep their cations from mixing, on the learned potential NEP89, and then annealed on the learned potential PET-MAD, while a restraint kept the layers from polarising along the normal. This one was chosen from 8 that r²SCAN relaxed, by their energies, gaps, built-in fields and odd coordinations. It was quenched as InGaZnO₄, and Ga then replaced half of the In, evenly in depth and on the sites with fewer neighbours. r²SCAN aged it by keeping whichever of 601 local disturbances lowered it, and relaxed its atoms and its period at a fixed area. The glass rearranged on that replacement, with atoms moving by up to 2.3 Å, so a site may have other neighbours than in the InGaZnO₄ stack. It is one model of many possible local structures.", "method": "Plane-wave PAW DFT in our DFT code, with waves that fade out about a cutoff of 510 eV and end at 561, the one k-point (¼, ¼, ¼) and 0.01 eV of Gaussian smearing. A model of springs sketched routes for this step, with its possible partners and the sides from which they meet. A learned potential followed those, and proposed 2 routes. The meta-GGA r²SCAN took a single point at each one's top, and relaxed the ends of each, with all atoms free in a fixed lattice. It ran a climbing-image nudged elastic band of five inner images on 2 of them, and the one with about the lowest top is given, with a preference for the named bonds and for low ends. The screened hybrid HSE06 then relaxed that route's ends and band again. The values in the double range-separated hybrid HISS are single points on HSE06's structures. The values in r²SCAN+rVV10 and the GGA RPBE are single points on r²SCAN's structures. The periodic images of each stage's fitted dipole are removed by this study's own model of layered dielectrics. Every functional's start, top and end were solved with a search for lower electronic states. This is one step at one site of one model, and another mechanism can be lower. The energies have no vibrations, tunnelling or temperature.", "known_errors": "Against 10 measured activation energies of H₂'s reaction with dangling bonds and of the H's loss, with zero-point terms, HSE06 was 0.35 eV off on average (16% of their size). That missed our marks, but beat predicting no change between like cases. The others' mean misses were: HISS 0.36 eV (17%), r²SCAN 0.39 eV (18%). At the Si and Ge of a channel, its barriers counted from H₂ in the gas were on average 0.33 eV too low (21%), and its energies to free an H atom 0.48 eV too high (18%). Some of the measured barriers count from H₂ dissolved in the oxide, which could move that first error by 0.1 eV (6%) either way. Those are all in Si, SiGe, SiC or SiO₂, and no other material's, passivant's or step's energy was checked. In 162 cases drawn at random, a wider search from another seed found a top over 0.1 eV lower in r²SCAN for 11, by up to 1.05 eV (65% of its barrier). In 124 cases, VASP's r²SCAN barrier on the same structures differed by 0.01 eV on average (0.9%).", "notes": ["The two paths differ in whether Zn46–H262 and Zn50–O103 change, so some of the functionals' spread may come from that."], "conventions": "The reaction energy is the end's less the start's. Each is this route's own local minimum, with the reactants or the products side by side, and their lowest form can lie well under it. Atoms keep their numbers in the clean stack, but for added ones and the site's own H, which follow those, and z runs across the layers. Each near atom is given in one periodic image, so a bond may cross the cell's edge. An IAO charge is an atom's charge in our DFT code's intrinsic atomic orbitals.", "bonds_in_HSE06": {"broken": ["Zn46–O103", "H261–H262"], "formed": ["Zn50–O103", "O99–H262", "O106–Hf162", "Hf148–H261"]}, "reverse_barrier_eV": {"HSE06": 0.83, "HISS": 0.87, "r²SCAN": 0.72, "r²SCAN+rVV10": 0.73, "RPBE": 0.76}, "eV over the neutral site alone and H₂ in the gas": {"start": {"HSE06": 1.47, "HISS": 1.39, "r²SCAN": 1.4, "r²SCAN+rVV10": 1.28, "RPBE": 2.05}, "top": {"HSE06": 1.6, "HISS": 1.57, "r²SCAN": 1.52, "r²SCAN+rVV10": 1.4, "RPBE": 2.14}, "end": {"HSE06": 0.77, "HISS": 0.69, "r²SCAN": 0.79, "r²SCAN+rVV10": 0.67, "RPBE": 1.38}}, "agreement_of_the_functionals": {"spread_of_the_barrier": "0.08 eV, or 67% of HSE06's barrier", "all_give_the_reaction_energy_one_sign": true}, "paths": {"HSE06": {"distance_along_it_angstrom": [0.0, 0.8, 1.27, 1.95, 2.49, 2.99, 3.55], "uncorrected_energy_eV": [0.0, 0.12, -0.12, -0.3, -0.45, -0.61, -0.7], "lengths_angstrom": {"Zn46–O99": [3.2, 3.12, 3.07, 3.11, 3.09, 2.95, 2.74], "Zn46–O103": [2.16, 2.29, 2.44, 2.57, 2.63, 2.71, 2.79], "Zn46–H261": [1.91, 1.69, 1.6, 1.63, 1.67, 1.69, 1.73], "Zn50–O103": [2.58, 2.5, 2.45, 2.39, 2.36, 2.32, 2.26], "O99–H262": [1.8, 1.32, 1.01, 0.97, 0.96, 0.96, 0.98], "O106–Hf162": [3.01, 2.92, 2.75, 2.53, 2.43, 2.39, 2.41], "Hf148–H261": [2.74, 2.72, 2.65, 2.28, 2.17, 2.14, 2.16], "H261–H262": [0.77, 0.9, 1.29, 1.46, 1.67, 1.92, 2.1]}}, "r²SCAN": {"distance_along_it_angstrom": [0.0, 0.34, 0.84, 1.39, 2.03, 2.71, 3.3], "uncorrected_energy_eV": [0.0, 0.02, 0.12, -0.13, -0.31, -0.5, -0.6], "lengths_angstrom": {"Zn46–O99": [3.21, 3.23, 3.14, 3.09, 3.11, 2.97, 2.74], "Zn46–O103": [2.16, 2.18, 2.3, 2.47, 2.6, 2.7, 2.8], "Zn46–H261": [1.91, 1.84, 1.68, 1.6, 1.64, 1.66, 1.7], "Zn46–H262": [1.9, 1.92, 2.0, 2.13, 2.14, 2.22, 2.28], "O99–H262": [1.8, 1.69, 1.32, 1.01, 0.97, 0.97, 0.98], "O106–Hf162": [2.96, 2.94, 2.85, 2.65, 2.46, 2.38, 2.39], "Hf148–H261": [2.7, 2.7, 2.63, 2.46, 2.21, 2.14, 2.15], "H261–H262": [0.77, 0.78, 0.91, 1.31, 1.55, 1.91, 2.11]}}}, "hydrogen's_vibrations_in_r²SCAN": {"moving_atoms_with_all_others_held": ["H261", "H262"], "harmonic_modes_per_cm": {"start": [238, 496, 709, 901, 1176, 3920], "top": ["342i", 320, 1071, 1248, 1627, 2195], "end": [811, 856, 944, 1098, 1461, 3314], "H₂ in the gas": [4437]}, "zero_point_energy_to_add_eV": {"barrier": {"H": -0.061, "D": -0.043}, "top_over_H₂_in_the_gas": {"H": 0.13, "D": 0.09}, "reverse_barrier": {"H": -0.125, "D": -0.089}, "reaction_energy": {"H": 0.065, "D": 0.046}}}, "rates": {"about": "Estimates as (kT/h) exp(−barrier/kT), with any zero-point term above, and with no entropy or tunnelling. They are for atoms that already lie as at that end, so the supply of a reactant isn't in them. A barrier under 0.15 eV has none, nor has a path with no top between its ends, or an end that is held or that lies over a dip. The isotope ratio is from the harmonic partition functions of the modes above. An error of 0.1 eV is a factor of 18 at 125 °C, and of 6 at 400 °C.", "reverse at 125 °C": {"log10_per_second": {"HSE06": 4.0, "HISS": 3.5, "r²SCAN": 5.4, "r²SCAN+rVV10": 5.3, "RPBE": 4.9}, "spread_in_decades": 1.9, "rate_over_that_with_D_for_every_moving_H": 2.8}, "reverse at 400 °C": {"log10_per_second": {"HSE06": 7.9, "HISS": 7.6, "r²SCAN": 8.7, "r²SCAN+rVV10": 8.6, "RPBE": 8.4}, "spread_in_decades": 1.1, "rate_over_that_with_D_for_every_moving_H": 2.0}}, "electrons_in_HSE06": {"gap of amorphous InGa₃Zn₂O₈, eV": 2.86, "start": {"iao_charges": {"H261": -0.03, "H262": 0.01, "Zn46": 1.49, "O99": -0.83}}, "top": {"iao_charges": {"H261": -0.26, "H262": 0.15, "Zn46": 1.48, "O99": -0.82}, "localised orbitals over the valence edge of amorphous InGa₃Zn₂O₈": [{"eV": 0.2, "spin": "both", "filling": 1.0, "largest_shares": {"O99": 0.22, "H261": 0.18, "Zn46": 0.07, "O238": 0.06}}]}, "end": {"iao_charges": {"H261": -0.51, "H262": 0.34, "Zn46": 1.46, "O99": -0.8}, "localised orbitals over the valence edge of amorphous InGa₃Zn₂O₈": [{"eV": 0.37, "spin": "both", "filling": 1.0, "largest_shares": {"H261": 0.26, "O96": 0.1, "O98": 0.07, "O81": 0.07}}]}}, "ends_in_HSE06": {"start": [{"atom": "H261", "bonds_angstrom": {"H262": 0.767, "Zn46": 1.912}, "bond_angles_degrees": [78.6]}, {"atom": "H262", "bonds_angstrom": {"H261": 0.767}}, {"atom": "Zn46", "bonds_angstrom": {"H261": 1.912, "O96": 1.915, "O238": 1.947, "O81": 1.978, "O103": 2.159}}, {"atom": "O99", "bonds_angstrom": {"Hf162": 1.996, "Hf148": 2.002}, "bond_angles_degrees": [141.8]}], "end": [{"atom": "H261", "bonds_angstrom": {"Zn46": 1.728, "Hf148": 2.156}, "bond_angles_degrees": [130.1]}, {"atom": "H262", "bonds_angstrom": {"O99": 0.975}}, {"atom": "Zn46", "bonds_angstrom": {"H261": 1.728, "O81": 1.944, "O238": 1.955, "O96": 1.992}, "bond_angles_degrees": [84.8, 89.8, 94.4, 118.5, 123.4, 143.7]}, {"atom": "O99", "bonds_angstrom": {"H262": 0.975, "Hf162": 2.178, "Hf148": 2.182}, "bond_angles_degrees": [98.2, 114.1, 145.9]}]}, "near_atoms_in_HSE06_angstrom": {"start": {"H262": [-0.46, -0.04, 0.29], "H261": [-1.13, -0.08, 0.66], "O99": [0.87, 0.74, -0.65], "Zn46": [-0.02, -1.15, 1.78], "Hf148": [-0.65, 1.95, -1.13], "O108": [-1.61, -0.86, -1.81], "O96": [1.48, -0.04, 2.24], "O256": [1.26, -2.18, -1.01], "O74": [-2.49, 1.29, -0.47], "Hf162": [2.37, -0.3, -1.46], "Zn49": [0.81, 1.94, 2.13], "O238": [-0.62, -2.76, 0.88], "O81": [-1.74, -0.73, 2.66], "O98": [-0.35, 3.15, 0.86], "O216": [-0.61, 1.4, -3.0], "Zn50": [2.64, -1.64, 1.73], "O247": [1.42, -0.42, -3.35], "O125": [3.53, -1.16, 0.02], "Zn53": [2.38, 2.87, -0.11], "O204": [3.38, 1.44, -0.87], "O94": [0.93, 3.48, -1.38], "Zn43": [-2.28, 1.14, 2.94], "O103": [0.74, -2.6, 3.19], "O228": [-0.66, 2.23, 3.5], "Ga35": [-0.44, -3.97, 2.3], "Zn54": [-1.02, -1.87, 4.18], "O106": [3.8, -2.81, -2.34]}, "top, those over 0.1 Å from the start": {"H262": [0.0, 0.0, 0.0], "H261": [-0.78, -0.3, 0.35], "Zn46": [-0.11, -1.09, 1.67]}, "end, those over 0.1 Å from the start": {"H262": [1.28, 0.38, 0.22], "H261": [-0.6, 0.93, 0.99], "O99": [0.97, 0.47, -0.7], "Zn46": [-0.31, -0.72, 1.41], "Hf148": [-0.69, 1.87, -0.95], "O96": [1.45, -0.05, 2.06], "O256": [1.24, -2.27, -1.13], "Hf162": [2.6, -0.58, -1.68], "Zn49": [0.65, 2.01, 2.09], "O238": [-0.62, -2.57, 0.85], "O81": [-1.82, -0.68, 2.63], "O98": [-0.42, 3.32, 0.88], "O216": [-0.59, 1.37, -2.85], "Zn50": [2.47, -1.77, 1.81], "O125": [3.45, -1.32, 0.05], "Zn53": [2.46, 2.76, -0.12], "O204": [3.35, 1.27, -0.95], "O94": [0.95, 3.39, -1.3], "Zn43": [-2.3, 1.22, 2.87], "O103": [0.84, -2.57, 3.16], "Ga35": [-0.42, -3.84, 2.25], "Zn54": [-0.91, -1.75, 4.05], "O106": [3.71, -2.62, -2.35]}}, "other_routes_in_r²SCAN": ["It came to the given one's energies again."], "run_times": ["r²SCAN relaxation in our DFT code (260 atoms): 227 s on 16 vCPUs (AMD EPYC).", "r²SCAN single point with a search for lower states in our DFT code, 4 runs (260 to 262 atoms): 188 to 440 s each on 32 vCPUs (AMD EPYC, Intel Xeon).", "sketches of the reaction's routes from a model of springs: 5 s on 2 vCPUs (AMD EPYC).", "searches for saddles and their ends with a learned potential, and not DFT (262 atoms): 88 s on one shared H100.", "r²SCAN single point in our DFT code, 2 runs (262 atoms): 99 to 148 s each on 16 vCPUs (Intel Xeon).", "r²SCAN relaxation of a reaction's end in our DFT code, 4 runs (262 atoms): 197 to 344 s each on 16 vCPUs (AMD EPYC, Intel Xeon).", "r²SCAN elastic band in our DFT code, 2 runs (262 atoms): 623 to 943 s each on 32 vCPUs (AMD EPYC).", "HSE06 relaxation in our DFT code (260 atoms): 405 s on 32 vCPUs (AMD EPYC).", "HSE06 single point with a search for lower states in our DFT code (260 atoms): 1,134 s on 32 vCPUs (AMD EPYC).", "HSE06 relaxation of a reaction's end in our DFT code, 2 runs (262 atoms): 22 to 32 s each on one H200.", "HSE06 elastic band in our DFT code (262 atoms): 135 s on one H200.", "HSE06 single point with a search for lower states in our DFT code, 3 runs (262 atoms): 59 to 67 s each on one H200.", "HISS single point with a search for lower states in our DFT code, 3 runs (262 atoms): 76 to 112 s each on one H200.", "HISS single point with a search for lower states in our DFT code (260 atoms): 1,857 s on 32 vCPUs (Intel Xeon).", "RPBE single point with a search for lower states in our DFT code, 4 runs (260 to 262 atoms): 111 to 159 s each on 32 vCPUs (AMD EPYC, Intel Xeon).", "r²SCAN+rVV10 single point with a search for lower states in our DFT code, 4 runs (260 to 262 atoms): 106 to 202 s each on 32 vCPUs (AMD EPYC, Intel Xeon).", "r²SCAN displacements of hydrogen in our DFT code, 3 runs (262 atoms): 559 to 980 s each on 16 vCPUs (AMD EPYC, Intel Xeon)."]}